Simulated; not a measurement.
{"formula": "Sr2DyNbO6", "space_group": "P2_1/c", "property": "point defect", "of": {"defect": "V on Nb's site"}, "method": {"name": "HSE06 supercell at one k-point, with the atoms held where r²SCAN left them after a search in PBEsol, and corrected for its size", "program": "VASP 6.6.1, with our DFT code for the band gap and the permittivities, and pydefect 0.10.1 for the correction", "known_error": "Twelve levels of V to Ni in five semiconductors, none an oxide or halide, lay 0.2 eV too near the valence band on average and up to 0.75."}, "notes": ["Charges from +4 to −4 were calculated, in a supercell of 80 atoms whose images lie 11.6 Å apart. There, at one mean-value k-point, away from Γ, VASP relaxed 42 defect structures with PBEsol, and then, with r²SCAN, the best at each charge that the defect held. A relaxation stops, often at its first step in the second functional, once it is predicted to gain under 4 meV more in the first or 8 meV in the second, and that gain is counted. One that runs out of steps may have up to 50 meV left. The size correction (after Kumagai and Oba) uses a static permittivity of 29 to 35 by axis.", "Where V has a partly filled d or f shell, its levels are less sure, since its structures and spins come from semilocal functionals, and a hybrid too can misplace such a shell.", "An electron that might trap itself beside it wasn't sought. This V has no valence electron left to give once the defect's charge is 0, so at +2 the further holes are on the host's atoms. Only the nearest neighbours are listed, so longer bonds may be left out.", "The remaining notes are on the crystal's structure and ground state.", "Dy is calculated as trivalent, with its 4f electrons held in the core, so their moment and levels are left out. Its PAW file is pslibrary's, regenerated with an added f projector that was set by agreement with VASP.", "The gap in r²SCAN is usually too narrow, but the 4f levels that are left out, above all Pr's and Tb's, can really lie inside a wide gap, and make the real one narrower still."], "caution": "Some of these results are doubtful; see the notes after them.", "structure": {"cell": {"a": 5.806, "b": 5.887, "c": 10.067, "beta": 125.01}, "sites": [["Sr", "4e", 0.2583, 0.0375, 0.7496], ["Dy", "2a", 0, 0, 0], ["Nb", "2d", 0.5, 0, 0.5], ["O", "4e", 0.1837, 0.0243, 0.2654], ["O", "4e", 0.2676, 0.6968, 0.0416], ["O", "4e", 0.351, 0.2253, 0.0453]], "relaxed_in": "r²SCAN", "starting_structure": "a calculated one from the Open Quantum Materials Database"}, "values": {"host_band_gap_eV": 4.87, "stable_charges": [2, 0, -1, -2], "transition_levels": [{"charges": "+2/0", "above_valence_band_eV": 1.17, "below_conduction_band_eV": 3.7}, {"charges": "0/-1", "above_valence_band_eV": 2.59, "below_conduction_band_eV": 2.29}, {"charges": "-1/-2", "above_valence_band_eV": 3.62, "below_conduction_band_eV": 1.25}]}, "ground_state": {"method": "r²SCAN", "program": "our DFT code", "energy_above_hull_meV_per_atom": 0, "magnetic_order_without_4f_moments": "none"}, "notes_on_the_results": {"notes": ["VASP then ran HSE06 on five of the defect's structures and on the perfect cell, with the atoms held. Those are the states that were stable in r²SCAN or might become so, with any other spin that lay lowest in PBEsol but that neither of the two could hold, and the hybrid hasn't tested any other charge. The valence-band top is the perfect cell's highest level, moved by r²SCAN's step from its k-point to the true top, and the gap of 4.9 eV is HSE06's by our DFT code. The 4f electrons of Dy are held in the core, so any band edge, level or trapping that they would bring is left out.", "As the Fermi level rises through the gap, the defect's charge goes from +2 to 0, then −1, then −2. (+2/0) lies 1.17 eV above the valence-band top and 3.70 eV below the conduction-band bottom. It takes more than one electron at once (negative U), and there the charge +1 lies 0.27 eV higher. (0/−1) lies 2.59 eV above the valence-band top and 2.29 eV below the conduction-band bottom. (−1/−2) lies 3.62 eV above the valence-band top and 1.25 eV below the conduction-band bottom.", "Counting from the valence-band top, the study from r²SCAN's energies, in the same gap, has (+2/0) at 1.00 eV; (0/−1) at 3.18 eV; (−1/−2) at 3.97 eV.", "At a charge of 0, it has 6 O at 1.90 to 1.94 Å, where Nb had 6 O at 2.00 Å. At a charge of −1, with one unpaired electron and 94% of the atoms' spin on one V, it has 6 O at 1.94 to 2.00 Å, where Nb had 6 O at 2.00 Å. At a charge of −2, with two unpaired electrons and 97% of the atoms' spin on one V, it has 6 O at 2.03 Å, where Nb had 6 O at 2.00 Å. At a charge of +2, it has 6 O at 1.75 to 2.09 Å, where Nb had 6 O at 2.00 Å, and lies 0.3 Å off the site, and 2 O atoms have moved 0.7 Å off their sites, and two O have formed a bond of 1.51 Å.", "At a charge of +2, HSE06 leaves a force of 0.8 eV/Å, net of any in the perfect cell, on an atom, so that state might gain up to some tenths of an eV by relaxing.", "In the study in r²SCAN, but for the move of the valence-band top to HSE06's, the last hole at a charge of +2 is bound hardly more deeply, if at all, than one that traps itself in the perfect crystal, which gains 0.72 eV with its self-interaction avoided. So it may belong or pass to the host, and that charge may not be stable. In such a compound of Nb, HSE06's gap may be too wide as well as too narrow, and the levels' depths err with it."]}, "run_times": {"this_property": ["Our DFT code, r²SCAN single point (20 atoms, 36 k-points): 15 s on 4 vCPUs (AMD EPYC).", "Our DFT code, HSE06 single point with band energies (20 atoms, 24 k-points, bands at 5 k-points): 1.9 min on 16 vCPUs (AMD EPYC).", "Our DFT code, r²SCAN single point with band energies (20 atoms, 64 k-points, bands at 4 k-points): 21 s on 4 vCPUs (AMD EPYC).", "Our DFT code, r²SCAN DFPT Γ-point phonons, permittivity and Born charges with their ground state (20 atoms, 36 k-points, 144-point k-mesh for the field's response in a reduced basis): 8.5 min on 16 vCPUs (AMD EPYC).", "pydefect, finite-size charge corrections, 49 runs: 2 to 4 s each on 4 vCPUs, summing to 2.0 min.", "Its runs, timed or not, include those on the perfect crystal, and the semilocal search for the defect's structures."]}}